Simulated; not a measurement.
{"formula": "TlHg2PdF8", "space_group": "P-1", "property": "band gap", "method": {"name": "HSE06, without phonons or spin–orbit coupling", "program": "dft", "known_error": "In our one test on a magnet of a 4d or 5d metal HSE06's gap was about 2 eV wider than the measured one, and in 44 magnetic insulators of 3d metals it missed by 0.7 eV on average."}, "notes": ["Whether the gap is direct is judged in the zone of the magnetic cell, which is twice as large as the crystal's primitive cell and folds its bands.", "Spin–orbit coupling, which is left out, may narrow this gap.", "In our tests on 202 insulators with thallium, it took 0.15 eV off the gap in the median, and up to 1.0.", "The remaining notes are on the crystal's structure and ground state.", "r²SCAN can choose the wrong magnetic order, or give one to a crystal that really has none."], "values": {"band_gap_eV": 2.28, "gap_type": "indirect", "least_direct_gap_eV": 2.4, "band_gap_with_spin_orbit_eV": null, "sizes_of_the_largest_moments_within_atomic_spheres_μB": {"Pd": 0.64}}, "structure": {"cell": {"a": 4.676, "b": 5.429, "c": 7.68, "alpha": 94.61, "beta": 88.06, "gamma": 94.68}, "sites": [["Tl", "1a", 0, 0, 0], ["Hg", "2i", 0.4652, 0.4843, 0.7373], ["Pd", "1b", 0, 0, 0.5], ["F", "2i", 0.0905, 0.7641, 0.3003], ["F", "2i", 0.0666, 0.7628, 0.6699], ["F", "2i", 0.41, 0.2373, 0.5189], ["F", "2i", 0.5121, 0.2693, 0.048]], "relaxed_in": "r²SCAN", "starting_structure": "a calculated one from the Alexandria database"}, "ground_state": {"method": "r²SCAN", "program": "dft", "energy_above_hull_meV_per_atom": 73, "band_gap_eV": 1.22, "band_gap_with_spin_orbit_eV": 1.21, "magnetic_order": "antiferromagnetic"}, "notes_on_the_results": {"notes": ["HSE06 with spin–orbit coupling isn't set up here for magnets. The change that the coupling makes in r²SCAN would leave a gap of 2.27 eV, but what it does to this partly filled shell there needn't hold in HSE06."]}, "run_times": {"this_property": ["HSE06 single point with band energies (24 atoms, 20 k-points, bands at 7 k-points, spin-polarised): 44 s on 16 vCPUs (Intel Xeon)."]}}